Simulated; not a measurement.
{"formula": "CsRuTeO6", "space_group": "Imma", "property": "electric field gradients and quadrupole couplings", "method": {"name": "r²SCAN", "program": "dft", "known_error": "In our tests on 74 crystals, none a known magnet or with a U, 83 quadrupole couplings lay typically 10% from the measured ones, but small ones can be far off, and in four salts with nearly degenerate d orbitals Fe's Mössbauer splittings were mostly 1.6 to 3 times too large."}, "notes": ["The gradients are for atoms at rest. Vzz is the tensor's principal value of largest size. A coupling is the size of eQVzz/h, for the isotope's tabulated quadrupole moment Q (Stone, IAEA, INDC(NDS)-0833, 2021). A site's number counts its element's sites in the structure's order.", "Spin–orbit coupling is left out, which can move the gradients at and beside Te. In our tests it moved some heavy elements' by next to nothing, and Bi's in Bi₂Se₃ by over half.", "The gradients are those of the magnetic state, whose order, uneven filling of the orbitals or slight distortion can give a site a gradient or an asymmetry that the structure's symmetry forbids. Where it makes a site's atoms differ, the largest is given. An NQR line leaves out the hyperfine field of that order, which would split it.", "The remaining notes are on the crystal's structure and ground state.", "The magnetic orders were compared without spin–orbit coupling, which is strong on Ru, and can change which is lowest.", "r²SCAN can choose the wrong magnetic order, or give one to a crystal that really has none."], "caution": "Some of these results are doubtful; see the notes after them.", "structure": {"cell": {"a": 7.169, "b": 7.221, "c": 10.174}, "sites": [["Cs", "4e", 0, 0.25, 0.6182], ["Ru", "4c", 0.25, 0.25, 0.25], ["Te", "4a", 0, 0, 0], ["O", "4e", 0, 0.25, 0.3056], ["O", "4e", 0, 0.25, 0.9272], ["O", "16j", 0.1962, 0.0555, 0.1214]], "relaxed_in": "r²SCAN", "starting_structure": "a guess, made by putting other elements into another crystal's structure, and relaxing or resizing it with learned potentials"}, "values": {"sites": {"Cs": {"Vzz_1e21_V_per_m2": -1.81, "asymmetry": 0.95, "isotope": "133Cs", "quadrupole_coupling_size_MHz": 0.15, "highest_NQR_line_MHz": 0.029}, "Ru": {"Vzz_1e21_V_per_m2": -8.13, "asymmetry": 0.19, "isotope": "101Ru", "quadrupole_coupling_size_MHz": 90.4, "highest_NQR_line_MHz": 26.9}, "Te": {"Vzz_1e21_V_per_m2": 11.0, "asymmetry": 0.56}, "O1": {"Vzz_1e21_V_per_m2": 6.43, "asymmetry": 0.04, "Vzz_axis": "along a", "isotope": "17O", "quadrupole_coupling_size_MHz": 3.98, "highest_NQR_line_MHz": 1.19}, "O2": {"Vzz_1e21_V_per_m2": 14.0, "asymmetry": 0.54, "Vzz_axis": "along b", "isotope": "17O", "quadrupole_coupling_size_MHz": 8.66, "highest_NQR_line_MHz": 2.47}, "O3": {"Vzz_1e21_V_per_m2": 13.0, "asymmetry": 0.46, "Vzz_axis": "at 13° to its shortest bond (to Te)", "isotope": "17O", "quadrupole_coupling_size_MHz": 8.06, "highest_NQR_line_MHz": 2.33}}}, "ground_state": {"method": "r²SCAN", "program": "dft", "energy_above_hull_meV_per_atom": 0, "magnetic_order": "antiferromagnetic"}, "notes_on_the_results": {"notes": ["By Löwdin's projections, O1's p orbital along the axis of Vzz holds 1.50 electrons, and the two across it 1.64 each on average; O2's p orbital along the axis of Vzz holds 1.45 electrons, and the two across it 1.80 each on average; O3's p orbital along the axis of Vzz holds 1.45 electrons, and the two across it 1.76 each on average. These counts move charge from anions to cations, so they compare only between sites with like neighbours, and to about 0.03 electron. In our tests such counts followed large changes of a gradient, but not always those of about 10%.", "Where the asymmetry is near 1, Vzz's sign and axis say little.", "The remaining notes are on the crystal's structure and ground state.", "Without a U, the gap in r²SCAN of a compound with moments on an open d shell can be several times too narrow."]}, "run_times": {"this_property": ["r²SCAN single point with electric field gradients (36 atoms, 72 k-points, spin-polarised): 36 s on 16 vCPUs (AMD EPYC).", "r²SCAN single point (36 atoms, 72 k-points, spin-polarised): 38 s on 16 vCPUs (AMD EPYC).", "Together these used 20 vCPU-minutes."]}}